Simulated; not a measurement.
{"formula": "C9H9N5O3", "space_group": "Cc", "property": "effective masses", "method": {"name": "r²SCAN+rVV10 without spin–orbit coupling or phonons, as the bare bands' conductivity masses, averaged over each edge's carriers at 300 K", "program": "The DFT code and BoltzTraP2 26.3.1"}, "notes": ["A carrier's mass is the harmonic mean over directions.", "The distance to the next band is the least at one k-point, among the states within 0.1 eV of the edge.", "A density-of-states mass gives the effective density of states at 300 K, and can lie under the conductivity mass where a band isn't parabolic.", "Values are capped at 50 mₑ. A heavier mass is only rough, and the interpolation's noise can make it far too light.", "Coordinates of k are in the reciprocal axes of the conventional cell.", "The remaining notes are on the crystal's structure and ground state.", "In a crystal of molecules, the gap in r²SCAN+rVV10 was typically 35 to 45% narrower than by G₀W₀ in our tests."], "caution": "Some of these results are doubtful; see the notes after them.", "values": {"electron_mass_mₑ": 21, "electron_masses_by_direction_mₑ": {"normal to the bc plane": 9.8, "along c": 29, "along b": "over 50"}, "electron_density_of_states_mass_mₑ": 14, "effective_density_of_conduction_states_at_300_K_per_cm3": 1.4e+21, "conduction_bottom_at": "zone-boundary point k = (0.5, 0.5, 0)", "distance_to_the_next_conduction_band_eV": 0.0, "hole_mass_mₑ": 9.0, "hole_masses_by_direction_mₑ": {"along [10−1]": 3.5, "at 5° from [101]": 21, "along b": "over 50"}, "hole_density_of_states_mass_mₑ": 10, "effective_density_of_valence_states_at_300_K_per_cm3": 8.2e+20, "valence_top_at": "zone-boundary point k = (0.5, 0.5, −0.5)", "distance_to_the_next_valence_band_eV": 0.0}, "structure": {"cell": {"a": 6.706, "b": 20.853, "c": 7.221, "beta": 94.86}, "sites": [["C", "4a", 0, 0.0081, 0], ["C", "4a", 0.0303, 0.3364, 0.6808], ["C", "4a", 0.0664, 0.0548, 0.4909], ["C", "4a", 0.114, 0.3583, 0.1535], ["C", "4a", 0.1459, 0.2562, 0.8475], ["C", "4a", 0.1831, 0.4742, 0.0899], ["C", "4a", 0.2486, 0.4106, 0.0892], ["C", "4a", 0.309, 0.4764, 0.5471], ["C", "4a", 0.4395, 0.3963, 0.0377], ["H", "4a", 0.0264, 0.3781, 0.262], ["H", "4a", 0.0345, 0.4849, 0.1298], ["H", "4a", 0.1914, 0.2991, 0.3506], ["H", "4a", 0.1777, 0.2248, 0.9644], ["H", "4a", 0.2162, 0.0656, 0.4548], ["H", "4a", 0.2651, 0.4266, 0.5522], ["H", "4a", 0.3622, 0.1905, 0.5598], ["H", "4a", 0.4528, 0.1198, 0.1412], ["H", "4a", 0.4912, 0.3471, 0.0419], ["O", "4a", 0.0855, 0.115, 0.9986], ["O", "4a", 0.2262, 0.3055, 0.2206], ["O", "4a", 0.2999, 0.0464, 0.909], ["N", "4a", 0.0409, 0.3119, 0.855], ["N", "4a", 0.1233, 0.2984, 0.5725], ["N", "4a", 0.1365, 0.06, 0.966], ["N", "4a", 0.1971, 0.2475, 0.6784], ["N", "4a", 0.4593, 0.1584, 0.505]], "relaxed_in": "r²SCAN+rVV10", "starting_structure": "a measured one from the Crystallography Open Database"}, "ground_state": {"method": "r²SCAN+rVV10", "program": "dft", "energy_above_hull_meV_per_atom": 399, "magnetic_order": "none"}, "notes_on_the_results": {"notes": ["Electrons, whose edge lies at the zone-boundary point k = (0.5, 0.5, 0): 9.84 mₑ normal to the bc plane, 28.6 along c and 250 along b, with a harmonic mean of 21.3. Their density-of-states mass, with all bands and valleys, is 14.4 mₑ. At the edge's own wavevector, the next band lies 0.08 eV higher. Among the states within 0.1 eV of the edge, that vertical distance falls to zero.", "Holes, whose edge lies at the zone-boundary point k = (0.5, 0.5, −0.5): 3.53 mₑ along [10−1], 21.2 at 5° from [101] and 420 along b, with a harmonic mean of 9.02. Their density-of-states mass, with all bands and valleys, is 10.2 mₑ. At the edge's own wavevector, the next band lies 0.15 eV lower. Among the states within 0.1 eV of the edge, that vertical distance falls to zero.", "HSE06 puts the valence top near k = (0.33, 0, 0.33), so the holes' masses may differ from these."], "on_the_method": {"known_error": "We have no test on crystals of molecules or on bands as narrow as its electrons' and holes', whose masses depend strongly on the functional, and whose real carriers often hop as small polarons."}}, "run_times": {"this_property": ["r²SCAN+rVV10 single point with band energies, 6 runs (52 atoms, 24 k-points): from 14 s (bands at 2 k-points) to 2.4 min (bands at 320 k-points) on 16 vCPUs (Intel Xeon), summing to 7.7 min.", "BoltzTraP2, band interpolation and Boltzmann transport (52 atoms, 5 bands, 282 irreducible k-points): 3 s on 4 vCPUs (AMD EPYC).", "Together these used 2.0 vCPU-hours."]}}